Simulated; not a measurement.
{"formula": "Au12Zn5Al2", "space_group": "C2/m", "property": "electric field gradients and quadrupole couplings", "method": {"name": "r²SCAN", "program": "dft", "known_error": "These runs use's own PAW data, which differ from the ground state's."}, "notes": ["The gradients are for atoms at rest. Vzz is the tensor's principal value of largest size. A coupling is the size of eQVzz/h, for the isotope's tabulated quadrupole moment Q (Stone, IAEA, INDC(NDS)-0833, 2021). A site's number counts its element's sites in the structure's order.", "Spin–orbit coupling is left out, which can move the gradients at and beside Au. In our tests it moved some heavy elements' by next to nothing, and Bi's in Bi₂Se₃ by over half."], "caution": "Some of these results are doubtful; see the notes after them.", "values": {"sites": {"Au1": {"Vzz_1e21_V_per_m2": -12.2, "asymmetry": 0.8, "Vzz_axis": "at 69° to its shortest bond (to Al)", "isotope": "197Au", "quadrupole_coupling_size_MHz": 162, "highest_NQR_line_MHz": 89.1}, "Au2": {"Vzz_1e21_V_per_m2": 1.75, "asymmetry": 0.8, "Vzz_axis": "towards a neighbouring Zn", "isotope": "197Au", "quadrupole_coupling_size_MHz": 23.1, "highest_NQR_line_MHz": 12.7}, "Au3": {"Vzz_1e21_V_per_m2": -6.54, "asymmetry": 0.3, "Vzz_axis": "at 73° to its shortest bond (to Zn)", "isotope": "197Au", "quadrupole_coupling_size_MHz": 86.5, "highest_NQR_line_MHz": 43.9}, "Au4": {"Vzz_1e21_V_per_m2": 11.9, "asymmetry": 0.22, "Vzz_axis": "at 88° to its shortest bond (to Zn)", "isotope": "197Au", "quadrupole_coupling_size_MHz": 157, "highest_NQR_line_MHz": 79.1}, "Zn1": {"Vzz_1e21_V_per_m2": 9.7, "asymmetry": 0.18, "isotope": "67Zn", "quadrupole_coupling_size_MHz": 28.6, "highest_NQR_line_MHz": 8.53}, "Zn2": {"Vzz_1e21_V_per_m2": 2.57, "asymmetry": 0.32, "isotope": "67Zn", "quadrupole_coupling_size_MHz": 7.58, "highest_NQR_line_MHz": 2.23}, "Zn3": {"Vzz_1e21_V_per_m2": -1.48, "asymmetry": 0.8, "isotope": "67Zn", "quadrupole_coupling_size_MHz": 4.37, "highest_NQR_line_MHz": 1.2}, "Al": {"Vzz_1e21_V_per_m2": 2.18, "asymmetry": 0.19, "isotope": "27Al", "quadrupole_coupling_size_MHz": 7.72, "highest_NQR_line_MHz": 2.3}}}, "structure": {"cell": {"a": 13.211, "b": 7.368, "c": 6.634, "beta": 97.26}, "sites": [["Au", "4i", 0.1242, 0, 0.3482], ["Au", "4i", 0.4612, 0, 0.2855], ["Au", "8j", 0.1085, 0.3003, 0.0768], ["Au", "8j", 0.1902, 0.2183, 0.6973], ["Zn", "2a", 0, 0, 0], ["Zn", "4i", 0.2356, 0, 0.037], ["Zn", "4i", 0.33, 0, 0.5725], ["Al", "4h", 0, 0.2065, 0.5]], "relaxed_in": "r²SCAN", "starting_structure": "a calculated one from the Alexandria database"}, "ground_state": {"method": "r²SCAN", "program": "dft", "energy_above_hull_meV_per_atom": 20, "magnetic_order": "none"}, "notes_on_the_results": {"notes": ["At Au2, a coarser mesh of k-points changes the gradient by 5%.", "At Au3, a coarser mesh of k-points changes the gradient by 6%.", "By Löwdin's projections in the DFT code, Au1's d orbitals hold 9.69 electrons, and dxy + dx²−y² − (dxz + dyz)/2 − dz² is −0.01, with z along the axis of Vzz; Au3's d orbitals hold 9.76 electrons, and dxy + dx²−y² − (dxz + dyz)/2 − dz² is 0.00, with z along the axis of Vzz; Au4's d orbitals hold 9.76 electrons, and dxy + dx²−y² − (dxz + dyz)/2 − dz² is −0.04, with z along the axis of Vzz. These counts move charge from anions to cations, so they compare only between sites with like neighbours, and to about 0.03 electron. A positive imbalance makes Vzz more positive, but uneven p orbitals, which aren't counted, often outweigh it.", "The gradient at Au1, Au2, Au3 and Au4 is less sure than the known error says. Those of linear gold(I) were 11 to 38% too small, and those of square-planar gold(III) up to 1.9 mm/s off, most of all where the measured one is near zero.", "At Zn1, Zn2, Zn3 and Al, a coarser mesh of k-points may change the gradient by up to a quarter, or by 0.04 × 10²¹ V/m² where it is small.", "Where the asymmetry is near 1, Vzz's sign and axis say little."]}, "run_times": {"this_property": ["r²SCAN single point with electric field gradients (19 atoms, 600 k-points): 27 s on 16 vCPUs (AMD EPYC).", "r²SCAN single point with electric field gradients on a coarser k-mesh as a check (19 atoms, 300 k-points): 60 s on 4 vCPUs (Intel Xeon).", "r²SCAN single point (19 atoms, 300 k-points): 57 s on 16 vCPUs (Intel Xeon).", "Together these used 26 vCPU-minutes."]}}